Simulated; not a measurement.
{"formula": "CuCdAlTe3", "space_group": "Cm", "property": "point defect", "of": {"defect": "In on Cd's site"}, "method": {"name": "r²SCAN+rVV10 supercell at one k-point, searched from several starting structures in PBEsol, corrected for its size, and set against HSE06's band edges", "program": "VASP 6.6.1, with our DFT code for the band edges and the permittivity, and pydefect 0.10.1 for the correction", "known_error": "Twenty donors' levels were 0.15 eV from measured ones on average, but the seven deeper than 0.1 eV were 0.4 off and the worst 1.4; formation energies were 0.5 eV off for Schottky and Frenkel pairs, nearly all in halides, and a like calculation of neutral oxygen vacancies was 0.8 eV off."}, "notes": ["Charges from +1 to −1 were calculated, in a supercell of 48 atoms whose images lie 10.7 Å apart. There, at one mean-value k-point, away from Γ, VASP relaxed twelve defect structures with PBEsol, and then, with r²SCAN+rVV10, the best at each charge that the defect held. A relaxation stops, often at its first step in the second functional, once it is predicted to gain under 4 meV more in the first or 8 meV in the second, and that gain is counted. One that runs out of steps may have up to 50 meV left. The size correction (after Kumagai and Oba) uses a static permittivity of 10.5 to 10.7 by axis.", "Only the nearest neighbours are listed, so longer bonds may be left out.", "The remaining notes are on the crystal's structure and ground state.", "r²SCAN+rVV10 puts Cu's and Ag's filled d levels too high, so such a compound's gap is typically 0.6 to 1.1 eV too narrow, and can close."], "caution": "Some of these results are doubtful; see the notes after them.", "values": {"host_band_gap_eV": 1.51, "stable_charges": null, "transition_levels": [{"charges": "+1/0", "above_valence_band_eV": null, "below_conduction_band_eV": null}, {"charges": "0/-1", "above_valence_band_eV": null, "below_conduction_band_eV": null}], "formation_energy_with_fermi_level_at_valence_band_top_eV": {"+1": -0.15, "0": null, "-1": 2.33}, "formation_energy_with_fermi_level_in_mid_gap_eV": null, "growth_for_these_energies": {"favours_the_defect": "most", "chemical_potentials_from_elements_at_0_K_eV": {"In": -0.66, "Cd": -0.7}, "in_equilibrium_with": ["the phases into which the crystal would decompose, in its place", "elemental Cu", "solid CdTe from the Materials Project", "solid CuAlTe₂ from the Materials Project", "solid CdAl₂Te₄ from the Materials Project", "solid CuInTe₂ from the Materials Project"]}, "unpaired_electrons": {"+1": 0, "0": 1, "-1": 0}}, "structure": {"cell": {"a": 14.451, "b": 4.342, "c": 6.21, "beta": 115.33}, "sites": [["Cu", "2a", 0, 0, 0], ["Cd", "2a", 0.3326, 0, 0.3168], ["Al", "2a", 0.6598, 0, 0.6341], ["Te", "2a", 0.1513, 0, 0.8802], ["Te", "2a", 0.5046, 0, 0.2199], ["Te", "2a", 0.8347, 0, 0.606]], "relaxed_in": "r²SCAN+rVV10", "starting_structure": "a calculated one, made by putting other elements into a structure from the Materials Project or the Crystallography Open Database and relaxing it with the learned potential PET-OMat"}, "ground_state": {"method": "r²SCAN+rVV10", "program": "our DFT code", "energy_above_hull_meV_per_atom": 16, "magnetic_order": "none"}, "repeats": [{"of": "the study of a defect", "report": ["Where the record gives no value, any figure that this repeat has for it isn't a value either.", "With r²SCAN+rVV10, our DFT code recomputed the charge states that are stable or nearly so, on VASP's structures, with its own PAW files and elemental energies. The conditions of growth, the permittivity and HSE06's shift of the band edges weren't recomputed. Our DFT code's orbitals weren't examined, so VASP's runs decide which states count, and which of them move with a band edge. VASP's values are in brackets. Counting from the valence-band top, it has (+1/0) at 1.18 eV (1.18 eV); (0/−1) at 1.30 eV (1.30 eV). The defect's formation energy in mid-gap is 0.60 eV (0.60 eV), and its emission peaks at 0.85 eV (0.85 eV). The band is 0.31 eV wide (0.31 eV) at 300 K, but that keeps the phonons' energy from VASP's forces. The light is that of the transition that was picked from VASP's levels, and its relaxation is 0.33 eV (0.33 eV).", "The light's figures are only for information in both codes.", "The repeat doesn't remove any doubt that the notes give."], "run_times": {"this_calculation": ["Our DFT code, r²SCAN+rVV10 single point, 5 runs (48 atoms, 1 k-point): from 29 s (charged cell) to 60 s (spin-polarised) on 4 vCPUs (AMD EPYC), summing to 3.0 min.", "pydefect, finite-size charge corrections, 3 runs: 2 to 3 s each on 4 vCPUs (Intel Xeon), summing to 7 s.", "Our DFT code, r²SCAN+rVV10 single point with band energies, 3 runs (6 atoms, 135 k-points): from 15 s (bands at 4 k-points) to 19 s (bands at 26 k-points) on 4 vCPUs (AMD EPYC), summing to 52 s.", "Together these used 16 vCPU-minutes."]}}], "notes_on_the_results": {"notes": ["Aligned by the mean electrostatic potential, HSE06's valence-band top lies 0.43 eV below r²SCAN+rVV10's, and its conduction-band bottom 0.10 eV above r²SCAN+rVV10's, whose gap is 0.98 eV with the supercell's settings. These values leave out spin–orbit coupling, which narrows the ground state's gap by 0.10 eV. Unless it is said below, a deep level stays put while those edges move, so its depth changes by that edge's shift.", "At a charge of +1, it has 4 Te at 2.80 to 2.85 Å, where Cd had 4 Te at 2.80 to 2.85 Å. At a charge of −1, it has 1 Cu at 2.92 Å, 4 Te at 2.95 to 3.51 Å, 1 Cd at 3.07 Å and 1 Al at 3.15 Å, where Cd had 4 Te at 2.80 to 2.85 Å (of which 1 Te is now 4.28 Å away), and lies 1.8 Å off the site. At a charge of 0 the defect has the localised electron. 31% of its orbital is on one In, with 46% in all on four Te nearby. The In's 4 bonds to Te, of 2.80 to 2.85 Å, lengthen by between 0.14 and 0.17 Å.", "These energies put the crystal 16 meV per atom above its competing phases of other formulas, which is within the functional's error, so it is taken as level with them, which narrows the chemical potentials' range or fixes them.", "The following capture's numbers are only for information, and aren't settled, since the energy of one of its two charges isn't. At a charge of 0 the defect can capture a hole from the valence-band top, which frees 1.18 eV. The atoms then move, by 4.7 amu^½ Å in mass-weighted distance, and give 0.33 eV to phonons, so the emission peaks at 0.85 eV. Of that relaxation, 0.03 eV is the correction for the cell's size, mostly for the ions' polarisation beyond it. The motion and its forces are only those within the cell. By the forces that set off that motion, the phonons' mean energy is 18 meV, and so the Huang–Rhys factor is 19. That makes the band 0.18 eV wide at half its height in the cold, and 0.31 eV at 300 K. The two states' parabolas cross 0.55 eV up, which is the classical barrier to capture without light. Any error in HSE06's gap passes into these energies.", "At a charge of 0 the electron is loosely trapped. In our tests such ones came out up to 1.1 eV deeper than in HSE06, so that charge's energy and levels aren't settled. That charge may be the lowest in mid-gap, so the energy there isn't settled.", "These numbers aren't settled, and are only for information. The charges that came out stable are +1, 0 and −1. With the Fermi level at the valence-band top, the formation energy came out at 1.03 eV at a charge of 0. A localised carrier's energy is from an orbital of the distorted cell without it, and moves with its band edge from r²SCAN to HSE06. Counted from the valence-band top, the runs put the level (+1/0) at 1.18 eV and the level (0/−1) at 1.30 eV. In mid-gap the formation energy came out at 0.60 eV.", "With the Fermi level less than 0.15 eV above the valence-band top its energy is below zero, so it would form until it had pushed the Fermi level back."]}, "run_times": {"this_property": ["Our DFT code, r²SCAN single point, 2 runs (6 atoms): 11 s (48 k-points) and 22 s (243 k-points) on 4 vCPUs (AMD EPYC).", "Our DFT code, r²SCAN single point with band energies, 3 runs (6 atoms): from 10 s (48 k-points, bands at 5 k-points) to 23 s (48 k-points, bands at 110 k-points) on 4 vCPUs (AMD EPYC), summing to 46 s.", "Our DFT code, HSE06 single point with band energies (6 atoms, 72 k-points, bands at 1 k-point): 59 s on 16 vCPUs (AMD EPYC).", "Our DFT code, r²SCAN DFPT Γ-point phonons, permittivity and Born charges with their ground state (6 atoms, 135 k-points, further k-points of its own for the field's response): 52 s on 16 vCPUs (AMD EPYC).", "pydefect, finite-size charge corrections, 16 runs: 2 to 3 s each on 4 vCPUs, summing to 40 s.", "Its runs, timed or not, include those on the perfect crystal, and any on an element, but not those behind its hull of competing phases."]}}